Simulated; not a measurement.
{"formula": "WMoO4", "space_group": "Cmmm", "property": "phonon spectrum", "method": {"name": "harmonic phonons by finite displacements in r²SCAN+U", "program": "The DFT code for the forces and phonopy 4.13 for the interpolation, with our own scripts for the force constants and sums", "known_error": "In our tests of r²SCAN on magnetic insulators, mostly with a U, the highest optical frequency at Γ, without any longitudinal shift, was typically 1% from the measured one and at worst 35% (17 crystals), and the entropy, which lacks the spins' part, up to 22% too low (4)."}, "notes": ["The force constants are from frozen waves at 8 distinct wavevectors, on a superlattice that is at least 11 Å across.", "The LO–TO splitting is from Born charges and ε∞ found by perturbation theory with PBEsol+U, on the crystal as relaxed in PBEsol+U, with a U of 4.38 eV on Mo and 6.2 eV on W, so the longitudinal modes and the highest frequency are less sure than the rest.", "The sums over the modes are given whether or not the crystal survives to each temperature, and leave out anharmonicity, thermal expansion and the spins' part.", "An instability between the calculated wavevectors could be missed, as could a weak one to a uniform strain.", "The Debye temperature is that of a Debye spectrum with the same mean frequency, and can lie far from the usual one, which rests on the sound waves.", "Wavevectors q are in the reciprocal axes of the conventional cell.", "The values leave out spin–orbit coupling.", "The remaining notes are on the crystal's structure and ground state.", "The gap in r²SCAN+U may be too narrow, but a U on Mo or W can also open a gap in a crystal that is really a metal.", "The magnetic orders were compared without spin–orbit coupling, which is strong on W, and can change which is lowest.", "r²SCAN+U can choose the wrong magnetic order, or give one to a crystal that really has none."], "caution": "Some of these results are doubtful; see the notes after them.", "structure": {"cell": {"a": 6.56, "b": 6.687, "c": 3.222}, "sites": [["W", "2a", 0, 0, 0], ["Mo", "2c", 0.5, 0, 0.5], ["O", "4g", 0.2915, 0, 0], ["O", "4j", 0, 0.1844, 0.5]], "relaxed_in": "r²SCAN+U (U = 3 eV on W and 2.7 eV on Mo)", "starting_structure": "a calculated one from the Alexandria database"}, "values": {"has_imaginary_modes": false, "highest_frequency_cm-1": 783, "optical_frequencies_at_gamma_cm-1": [84, 154, 252, 280, 299, 338, 380, 386, 485, 513, 535, 542, 549, 675, 772], "frequencies_at_zone_boundary_cm-1": {"q = (1, 0, 0)": [46, 78, 78, 139, 213, 222, 230, 327, 365, 381, 393, 486, 511, 535, 541, 556, 724, 780], "q = (1/2, 1/2, 0)": [48, 140, 155, 158, 169, 234, 272, 292, 356, 376, 396, 463, 504, 555, 599, 631, 751, 763], "q = (1, 0, 1/2)": [119, 142, 184, 207, 221, 271, 279, 298, 320, 320, 466, 478, 488, 540, 556, 604, 697, 750], "q = (1/2, 1/2, 1/2)": [121, 147, 164, 191, 271, 290, 292, 295, 330, 331, 412, 478, 529, 566, 574, 614, 655, 736], "q = (0, 0, 1/2)": [122, 172, 186, 209, 260, 281, 292, 298, 315, 321, 428, 478, 508, 553, 574, 605, 696, 741]}, "dispersion_cm-1": {"(ζ, 0, 0)": {"ζ = 0": [0, 0, 0, 84, 154, 252, 283, 338, 361, 380, 386, 485, 513, 535, 549, 675, 714, 772], "ζ = 1/4*": [43, 45, 94, 116, 163, 262, 267, 320, 362, 377, 389, 463, 530, 534, 553, 673, 731, 771], "ζ = 1/2*": [62, 73, 154, 154, 185, 229, 282, 285, 368, 371, 394, 456, 533, 535, 558, 648, 754, 764], "ζ = 3/4*": [57, 80, 125, 151, 203, 225, 243, 312, 365, 381, 395, 471, 523, 538, 558, 578, 734, 777], "ζ = 1": [46, 78, 78, 139, 213, 222, 230, 327, 365, 381, 393, 486, 511, 535, 541, 556, 724, 780]}, "(0, ζ, 0)": {"ζ = 0": [0, 0, 0, 84, 154, 253, 280, 299, 355, 380, 386, 485, 513, 535, 542, 675, 677, 772], "ζ = 1/4*": [24, 29, 79, 86, 168, 236, 277, 304, 361, 384, 387, 486, 493, 539, 551, 663, 686, 777], "ζ = 1/2": [47, 52, 113, 149, 184, 197, 258, 308, 362, 375, 387, 485, 491, 537, 553, 623, 710, 777], "ζ = 3/4*": [25, 71, 118, 133, 198, 214, 243, 324, 374, 385, 388, 487, 490, 534, 556, 580, 720, 782], "ζ = 1": [46, 78, 78, 139, 213, 222, 230, 327, 365, 381, 393, 486, 511, 535, 541, 556, 724, 780]}, "(0, 0, ζ)": {"ζ = 0": [0, 0, 0, 150, 154, 252, 280, 299, 338, 386, 471, 485, 535, 542, 549, 646, 675, 772], "ζ = 1/8*": [43, 54, 100, 173, 178, 246, 271, 303, 330, 380, 467, 478, 510, 555, 561, 639, 674, 773], "ζ = 1/4*": [86, 101, 186, 215, 228, 239, 246, 307, 309, 365, 455, 471, 491, 553, 586, 622, 674, 771], "ζ = 3/8*": [117, 142, 209, 215, 252, 261, 279, 293, 302, 342, 439, 468, 502, 552, 593, 601, 684, 756], "ζ = 1/2": [122, 172, 186, 209, 260, 281, 292, 298, 315, 321, 428, 478, 508, 553, 574, 605, 696, 741]}}, "density_of_states": {"bin_width_cm-1": 40, "percent_of_modes": [0, 2, 5, 8, 8, 6, 8, 10, 5, 5, 3, 6, 6, 6, 6, 3, 3, 3, 4, 3]}, "mean_frequency_cm-1": 383, "mean_frequency_by_element_cm-1": {"W": 181, "Mo": 237, "O": 470}, "debye_temperature_of_the_mean_frequency_K": 735, "widest_gap_cm-1": 0, "zero_point_energy_meV_per_atom": 71.2, "vibrational_free_energy_meV_per_atom": {"50 K": 71, "100 K": 70, "200 K": 62, "298 K": 48, "600 K": -32, "1000 K": -192}, "vibrational_entropy_J_per_K_mol_atoms": {"50 K": 0.9, "100 K": 3.7, "200 K": 10.9, "298 K": 17.5, "600 K": 32.2, "1000 K": 44.2}, "isochoric_heat_capacity_J_per_K_mol_atoms": {"50 K": 2.1, "100 K": 6.7, "200 K": 14.3, "298 K": 18.5, "600 K": 22.9, "1000 K": 24.2}, "isochoric_specific_heat_at_298_K_J_per_g_K": 0.323, "mean_on_site_force_constant_N_per_m": {"W": 490, "Mo": 374, "O": 236}, "rms_displacement_along_one_axis_at_298_K_Å": null, "rms_displacement_along_one_axis_at_0_K_Å": null, "rms_displacement_by_axis_at_298_K_Å": null}, "ground_state": {"method": "r²SCAN+U", "program": "dft", "energy_above_hull_meV_per_atom": 0, "magnetic_order": "ferromagnetic"}, "notes_on_the_results": {"notes": ["No mode is imaginary at the wavevectors that were calculated. Between them the interpolation dips to 23i cm⁻¹ in a few modes, which is probably its own error. Calculated directly at q = (0, 1/2, 0), where it gave 23i, the lowest mode is 47 cm⁻¹.", "The optical frequencies at Γ are without the shift of the longitudinal modes, which takes none above the highest.", "The zone's boundary is listed only where a wave doubles the cell. The softest mode there has 93% of its kinetic energy on W, and moves the atoms mostly along c. W moves furthest.", "The spectrum has no gap wider than 6 cm⁻¹.", "The displacements are unsettled and may be far off, and the sums at 50 to 200 K are less sure than the rest, since they rest on the longest waves, which the interpolation makes too soft.", "The forces are those of its calculated ferromagnetic order at 0 K.", "The dispersion's lines are in the reciprocal axes of the conventional cell, and run from Γ up to the wave that doubles the primitive cell. A point with * is interpolated, which is least sure for the lowest branches, and can make a real mode imaginary. At ζ = 0 the longitudinal modes have their shift for that direction. Here the interpolation may well make the lowest modes too soft.", "The remaining notes are on the crystal's structure and ground state.", "The gap depends on the magnetic order: on the k-points of the final runs in r²SCAN+U, an order with opposed spins at +17.7 meV per W or Mo atom has a gap about 1.1 eV wider than the given order's.", "A U works against bonds between atoms of Mo or W, and favours moments in their place. In this crystal, atoms of Mo or W have moments, and their polyhedra share edges or faces. Not all such neighbours really bond. But if these do, their moments, their couplings and the gap may be false, and a form with shorter bonds may be more stable. An oxide may also seem much more stable than it is: of 36 with such moments, the U lowered the energy above the hull in 28, and by over 100 meV per atom in 11."]}, "run_times": {"this_property": ["r²SCAN+U single point (6 atoms, 1,024 k-points, spin-polarised): 23 s on 4 vCPUs (AMD EPYC).", "r²SCAN+U single point, 47 runs (spin-polarised): from 19 s (6 atoms, 800 k-points) to 1.9 min (24 atoms, 256 k-points) on 16 vCPUs (AMD EPYC), summing to 40 min.", "PBEsol+U single point, 9 runs (6 atoms, spin-polarised): from 4 s (64 k-points, light settings) to 9 s (512 k-points) on 4 vCPUs (AMD EPYC), summing to 50 s.", "PBEsol+U search for the lowest filling of the orbitals, 2 runs (6 atoms, 45 k-points, spin-polarised, light settings): 2 to 20 s each on 4 vCPUs (AMD EPYC).", "PBEsol+U relaxation (6 atoms, 252 k-points, spin-polarised, 6 steps): 13 s on 4 vCPUs (AMD EPYC).", "PBEsol+U single point with band energies, 2 runs (6 atoms, 512 k-points, spin-polarised): 9 s (bands at 15 k-points) and 16 s (bands at 274 k-points) on 4 vCPUs (AMD EPYC).", "PBEsol+U DFPT permittivity and Born charges with their ground state (6 atoms, 512 k-points, 1,440-point non-uniform k-mesh for the field's response in a reduced basis, spin-polarised): 2.8 min on 16 vCPUs (AMD EPYC).", "phonopy, phonon spectrum and thermal properties from given force constants (6 atoms): 2 s on 4 vCPUs (Intel Xeon).", "phonopy, phonon density of states from given force constants (6 atoms): 3 s on 4 vCPUs (Intel Xeon).", "phonopy, phonon dispersion from given force constants (6 atoms): 2 s on 4 vCPUs (Intel Xeon).", "Together these used 12 vCPU-hours."]}}